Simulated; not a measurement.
{"material": "LiIr3", "space_group": "Imm2 (44)", "method": "Plane-wave PAW DFT in our DFT code, on a perfect, fully ordered crystal, which may really be disordered, or stable only at another pressure or temperature. The main method, r²SCAN, relaxed it at 0 K within its space group, and searched its primitive cell for a lower electronic or magnetic state. Its Fermi surface is in r²SCAN, PBEsol, LAK (the meta-GGA of Lebeda, Aschebrock and Kümmel), HSE06 and r²SCAN with spin–orbit coupling, all from that structure and any moments, with no further search. Spin–orbit coupling is left out unless it's named. The interpolated bands were cut into sheets at a row of energies, for a thermal mean at 295 K, and Chambers's formula was summed over the electrons' semiclassical orbits on them, without magnetic breakdown. Except in any section on phonons, the scattering isn't calculated. Every state is assumed to have either the same mean free path λ or the same relaxation time, whose size then cancels from the weak-field Hall coefficient. In r²SCAN with spin–orbit coupling the sheets are the program's coarser ones, since the run with the usual ones failed. The Hall tensors for assumed scattering in r²SCAN with spin–orbit coupling, at 295 K, and any bands' parts of them, come instead from further runs, in which our own code summed the weak-field limit of Chambers's formula over the sheets' triangles, with no orbits. Those sheets were cut at the usual accuracy, though in r²SCAN with spin–orbit coupling without the program's optional refinement.", "definitions": "The Hall tensor R is that of E = (R B) × J, and is negative for electrons. Its mean is a third of its trace. The Hall density is 1/|eR|, from that mean, and counts the carriers only for a single round pocket. ρλ is the resistivity times an equal path, and its mean is that of the mean conductivity. The Hall mobility is the size of the mean R over the mean resistivity, so in an anisotropic metal it mixes directions. It's left out where the anisotropy is extreme, or puts it above the mobility for every choice of axes. The ballistic conductance is per area of the named plane. x lies along a, y in the plane of a and b, and z at right angles to both.", "tests": "Our tests, as shares of a Hall tensor's largest component (or of 0.5e-10 m³/C, if that is more), for assumed scattering: in the main method, finer meshes and sheets moved about 4,000 metals' tensors at 0 K by a median 0.3%, about one in 100 by over 10%, and the worst by 56%. Our own sum over the triangles stands in for the orbits where the usual sheets failed, where ρλ differs over tenfold between directions, or where the tensors at 0 and 295 K lie very far apart. In PBEsol, VASP with BoltzTraP2 repeated 131 cells of up to 8 atoms within a median 2.5% for equal paths and 5% for equal times, though a tenth were over about 20% off, and the worst 73%. The finer settings moved the mean transverse magnetoresistance at 100 T nm by a median 0.3% of itself and up to 20%, where it's over 0.001%. HSE06's k-mesh is twice as coarse as the others', and neither it nor the phonons' meshes were tested.", "lab_check": "Our Hall coefficients missed their lab check, which was fixed beforehand for equal paths. In 15 nonmagnetic compounds at room temperature, two of them silicides and none an aluminide, the main method's differed from the measured ones by a median 59%, with one sign wrong, and 5 of 14 elements' signs were wrong too. For equal times the compounds' differed by 57%, with no sign wrong. With the phonons' own scattering they differed by 39%, with no sign wrong, in the 14 that gave a value. Most of the measurements are of films or were read off figures, and three doubtful ones were left out. Other studies of three of our worst misses, which we looked for only afterwards, differ from those used by up to tenfold and lie nearer to ours, so these figures may overstate our errors up to twofold.", "doubts": ["Some of these results are doubtful; see the notes after them."], "with_the_phonons'_scattering": {"method": "The linearised Boltzmann equation was solved at 295 K, at each functional's own 0 K lattice and without spin–orbit coupling, with harmonic phonons and their couplings from density-functional perturbation theory. It leaves out thermal expansion, anharmonicity, defects and all other scattering. The mean free path is ρλ over the resistivity, averaged over three axes.", "by_method": {"r²SCAN": {"Hall_coefficient_1e-10_m3_C": {"field along a": 2.6, "field along b": 1.37, "field along c": 2.89, "mean": 2.29}, "resistivity_uohm_cm": {"along a": 9.06, "along b": 22.9, "along c": 16.9, "mean": 14.1}, "mean_free_path_nm": 5.32, "Hall_mobility_cm2_V_s": 16.0, "cell_lengths_A": [2.677, 8.703, 4.671]}, "PBEsol": {"Hall_coefficient_1e-10_m3_C": {"field along a": 2.64, "field along b": 1.19, "field along c": 2.77, "mean": 2.2}, "resistivity_uohm_cm": {"along a": 9.49, "along b": 23.9, "along c": 17.2, "mean": 14.6}, "mean_free_path_nm": 5.07, "Hall_mobility_cm2_V_s": 15.0, "cell_lengths_A": [2.666, 8.668, 4.654]}, "RPBE": {"Hall_coefficient_1e-10_m3_C": {"field along a": 2.69, "field along b": 1.36, "field along c": 3.01, "mean": 2.35}, "resistivity_uohm_cm": {"along a": 10.5, "along b": 26.5, "along c": 19.2, "mean": 16.2}, "mean_free_path_nm": 4.73, "Hall_mobility_cm2_V_s": 15.0, "cell_lengths_A": [2.707, 8.808, 4.728]}}, "the_resistivity's_lab_check": "This method missed its lab check. At room temperature the main method differed from the measured phonon-limited resistivities of 10 compounds by a factor of 1.6 on average (7 too low). Studies of one compound can differ by 70%. It differed from 16 less certain values, most of which include defects' resistance, by a factor of 1.9 on average (15 too low)."}, "Hall_coefficient_at_295_K_for_assumed_scattering_1e-10_m3_C": {"r²SCAN": {"equal_mean_free_paths": {"field along a": 1.71, "field along b": 0.583, "field along c": 1.97, "mean": 1.42}, "equal_relaxation_times": {"field along a": 1.87, "field along b": 0.536, "field along c": 2.1, "mean": 1.5}}, "PBEsol": {"equal_mean_free_paths": {"field along a": 1.73, "field along b": 0.563, "field along c": 1.93, "mean": 1.41}, "equal_relaxation_times": {"field along a": 1.91, "field along b": 0.47, "field along c": 2.13, "mean": 1.5}}, "LAK": {"equal_mean_free_paths": {"field along a": 1.71, "field along b": 0.556, "field along c": 2.04, "mean": 1.44}, "equal_relaxation_times": {"field along a": 2.0, "field along b": 0.479, "field along c": 2.14, "mean": 1.54}}, "HSE06": {"equal_mean_free_paths": {"field along a": 1.8, "field along b": 0.662, "field along c": 2.09, "mean": 1.52}, "equal_relaxation_times": {"field along a": 2.01, "field along b": 0.474, "field along c": 1.94, "mean": 1.48}}, "r²SCAN with spin–orbit coupling": {"equal_mean_free_paths": {"field along a": 1.19, "field along b": 0.851, "field along c": 1.3, "mean": 1.11}, "equal_relaxation_times": {"field along a": 1.95, "field along b": 0.868, "field along c": 2.06, "mean": 1.62}}}, "its_mean_for_equal_paths": {"sign": "All 5 methods with a value have it positive, though they share that assumption.", "range_across_methods_1e-10_m3_C": 0.41, "as_percent_of_their_mean_size": 30.0}, "from_that_mean": {"r²SCAN": {"sign": "as of holes", "Hall_density_1e22_per_cm3": 4.39, "Hall_density_per_atom": 0.597, "Hall_mobility_for_each_nm_of_path_cm2_V_s": 1.84}, "PBEsol": {"sign": "as of holes", "Hall_density_1e22_per_cm3": 4.44, "Hall_density_per_atom": 0.603, "Hall_mobility_for_each_nm_of_path_cm2_V_s": 1.83}, "LAK": {"sign": "as of holes", "Hall_density_1e22_per_cm3": 4.34, "Hall_density_per_atom": 0.591, "Hall_mobility_for_each_nm_of_path_cm2_V_s": 1.83}, "HSE06": {"sign": "as of holes", "Hall_density_1e22_per_cm3": 4.12, "Hall_density_per_atom": 0.56, "Hall_mobility_for_each_nm_of_path_cm2_V_s": 1.91}, "r²SCAN with spin–orbit coupling": {"sign": "as of holes", "Hall_density_1e22_per_cm3": 5.6, "Hall_density_per_atom": 0.762, "Hall_mobility_for_each_nm_of_path_cm2_V_s": 1.31}}, "by_band_in_r²SCAN_for_equal_paths": {"about": "The bands near the Fermi level, upwards in energy, but for those with next to no part. Two that a screw axis sticks together on a face of the zone count as one.", "bands": [{"percent_of_the_conductivity": 3.4, "part_of_the_mean_Hall_coefficient_1e-10_m3_C": 0.297}, {"percent_of_the_conductivity": 10.6, "part_of_the_mean_Hall_coefficient_1e-10_m3_C": 0.336}, {"percent_of_the_conductivity": 32.7, "part_of_the_mean_Hall_coefficient_1e-10_m3_C": 0.616}, {"percent_of_the_conductivity": 53.4, "part_of_the_mean_Hall_coefficient_1e-10_m3_C": 0.175}]}, "magnetoresistance": {"about": "The rise of the resistivity in a field, in % and to no finer than 0.001, for equal paths. It depends only on the field times the path. A mean is over fields and currents along x, y and z. These values have no lab check.", "transverse_mean": {"r²SCAN": {"100 T nm": 0.77, "1000 T nm": 27.0}, "PBEsol": {"100 T nm": 0.77, "1000 T nm": 27.0}, "LAK": {"100 T nm": 0.78, "1000 T nm": 26.0}, "HSE06": {"100 T nm": 0.83, "1000 T nm": 27.0}, "r²SCAN with spin–orbit coupling": {"100 T nm": 0.92, "1000 T nm": 28.0}}, "longitudinal_mean": {"r²SCAN": {"100 T nm": 0.22, "1000 T nm": 6.8}, "PBEsol": {"100 T nm": 0.24, "1000 T nm": 7.3}, "LAK": {"100 T nm": 0.22, "1000 T nm": 6.7}, "HSE06": {"100 T nm": 0.22, "1000 T nm": 6.1}, "r²SCAN with spin–orbit coupling": {"100 T nm": 0.33, "1000 T nm": 9.2}}, "in_r²SCAN_at_100_T_nm": {"field along x": {"current along x": 0.12, "current along y": 1.5, "current along z": 0.54}, "field along y": {"current along x": 0.32, "current along y": 0.29, "current along z": 0.77}, "field along z": {"current along x": 0.37, "current along y": 1.1, "current along z": 0.26}}}, "Fermi_surface": {"r²SCAN": {"rho_lambda_1e-16_ohm_m2": {"along a": 5.53, "along b": 11.0, "along c": 8.61, "mean": 7.73}, "mean_speed_1e5_m_s": 6.14, "ballistic_conductance_1e15_S_m2": {"(001)": 0.835, "(100)": 1.17, "(010)": 0.707, "(110)": 1.15, "(101)": 1.1, "(011)": 0.84, "(111)": 1.1}}, "PBEsol": {"rho_lambda_1e-16_ohm_m2": {"along a": 5.54, "along b": 10.7, "along c": 8.56, "mean": 7.69}, "mean_speed_1e5_m_s": 5.61, "ballistic_conductance_1e15_S_m2": {"(001)": 0.839, "(100)": 1.17, "(010)": 0.722, "(110)": 1.15, "(101)": 1.11, "(011)": 0.847, "(111)": 1.1}}, "LAK": {"rho_lambda_1e-16_ohm_m2": {"along a": 5.63, "along b": 11.1, "along c": 8.76, "mean": 7.86}, "mean_speed_1e5_m_s": 6.16, "ballistic_conductance_1e15_S_m2": {"(001)": 0.819, "(100)": 1.15, "(010)": 0.696, "(110)": 1.14, "(101)": 1.08, "(011)": 0.825, "(111)": 1.08}}, "HSE06": {"rho_lambda_1e-16_ohm_m2": {"along a": 5.58, "along b": 11.4, "along c": 8.95, "mean": 7.93}, "mean_speed_1e5_m_s": 7.61, "ballistic_conductance_1e15_S_m2": {"(001)": 0.807, "(100)": 1.16, "(010)": 0.675, "(110)": 1.14, "(101)": 1.08, "(011)": 0.812, "(111)": 1.08}}, "r²SCAN with spin–orbit coupling": {"rho_lambda_1e-16_ohm_m2": {"along a": 5.84, "along b": 12.2, "along c": 9.96, "mean": 8.48}, "mean_speed_1e5_m_s": 5.49, "ballistic_conductance_1e15_S_m2": {"(001)": 0.738, "(100)": 1.1, "(010)": 0.633, "(110)": 1.08, "(101)": 1.02, "(011)": 0.744, "(111)": 1.02}}}, "at_0_K": {"Hall_coefficient_1e-10_m3_C": {"r²SCAN": {"equal_mean_free_paths": {"field along a": 1.73, "field along b": 0.564, "field along c": 2.0, "mean": 1.43}, "equal_relaxation_times": {"field along a": 1.84, "field along b": 0.528, "field along c": 2.08, "mean": 1.48}}}, "largest_change_of_a_component_with_finer_meshes_and_sheets_in_r²SCAN": {"equal_mean_free_paths": {"1e-10_m3_C": 0.002, "percent_of_the_largest_component": 0.1}, "equal_relaxation_times": {"1e-10_m3_C": 0.003, "percent_of_the_largest_component": 0.2}}}, "copper_calculated_likewise": {"Hall_coefficient_at_295_K_1e-10_m3_C": {"with_the_phonons'_scattering": {"r²SCAN": -0.399, "PBEsol": -0.389, "RPBE": -0.477}, "equal_mean_free_paths": {"r²SCAN": -0.357, "PBEsol": -0.358, "LAK": -0.35, "HSE06": -0.375}, "equal_relaxation_times": {"r²SCAN": -0.452, "PBEsol": -0.453, "LAK": -0.444, "HSE06": -0.472}}, "transverse_magnetoresistance_at_100_T_nm_percent": {"r²SCAN": 0.027, "PBEsol": 0.027, "LAK": 0.027, "HSE06": 0.028}}, "structure_in_r²SCAN": {"conventional_cell": {"lengths_A": [2.6765, 8.7035, 4.6707], "angles_deg": [90.0, 90.0, 90.0]}, "primitive_vectors_A": [[-1.3383, 4.3517, 2.3354], [1.3383, -4.3517, 2.3354], [1.3383, 4.3517, -2.3354]], "fractional_sites": [["Li", 0.9999, 0.9999, 0.0], ["Ir", 0.5164, 0.0164, 0.5], ["Ir", 0.565, 0.3247, 0.2403], ["Ir", 0.0844, 0.3247, 0.7597]]}, "notes_on_the_results": {"doubts": ["In HSE06 the program warned of a possible lower state, with a gap or unpaired spins, though true metals can get that warning too. None was searched for."]}, "run_times": ["relaxation of the crystal in our DFT code, with no result as it ran out of memory, 3 runs: 191 to 382 s each on 32 vCPUs (AMD EPYC).", "r²SCAN relaxation of the crystal, with a search for lower electronic states, in our DFT code (4 atoms): 103 s on one H100.", "r²SCAN Fermi sheets at 295 K, with their orbits in a magnetic field, in our DFT code (4 atoms): 342 s on 16 vCPUs (AMD EPYC).", "r²SCAN Fermi sheets at 0 K, with their orbits in a magnetic field, in our DFT code, 2 runs (4 atoms): 91 to 394 s each on 16 vCPUs (Intel Xeon).", "PBEsol Fermi sheets at 295 K, with their orbits in a magnetic field, in our DFT code (4 atoms): 362 s on 16 vCPUs (AMD EPYC 9755).", "LAK Fermi sheets at 295 K, with their orbits in a magnetic field, in our DFT code (4 atoms): 157 s on 16 vCPUs (AMD EPYC).", "HSE06 Fermi sheets at 295 K, with their orbits in a magnetic field, in our DFT code (4 atoms): 325 s on 16 vCPUs (AMD EPYC).", "r²SCAN with spin–orbit coupling Fermi sheets at 295 K, with their orbits in a magnetic field, in our DFT code, in which at least one calculation stopped for want of memory: 223 s on 16 vCPUs (AMD EPYC).", "r²SCAN with spin–orbit coupling Fermi sheets at 295 K, with their orbits in a magnetic field, in our DFT code (4 atoms): 407 s on 16 vCPUs (Intel Xeon).", "r²SCAN phonons and their Hall coefficient, in our DFT code (4 atoms): 8,696 s on 32 vCPUs (AMD EPYC).", "PBEsol relaxation of the crystal, with a search for lower electronic states, in our DFT code (4 atoms): 58 s on one H100.", "PBEsol phonons and their Hall coefficient, in our DFT code (4 atoms): 1,318 s on 32 vCPUs (AMD EPYC).", "RPBE relaxation of the crystal, with a search for lower electronic states, in our DFT code (4 atoms): 84 s on one H100.", "RPBE phonons and their Hall coefficient, in our DFT code (4 atoms): 1,479 s on 32 vCPUs (AMD EPYC).", "r²SCAN with spin–orbit coupling Fermi sheets at 295 K, for the sum over their triangles, in our DFT code (4 atoms): 160 s on 16 vCPUs (AMD EPYC)."]}